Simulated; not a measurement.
{"formula": "Zn4O3S", "space_group": "I-42m", "property": "Raman spectrum", "method": {"name": "harmonic modes at Γ, from force constants, Born charges and Raman tensors by perturbation theory in r²SCAN, with Placzek's formula for a powder's areas at 532 nm and 300 K, off resonance", "program": "The DFT code, with our own scripts for the modes, their symmetries and their areas", "known_error": "In our tests on 40 insulators, half of 110 measured Raman lines were met within 1.4%, and nine in ten within 7%; the line of largest area was the one that is measured strongest in 8 of 10 crystals (whose spectra we took from memory), and no efficiency was set against a measured one."}, "notes": ["Strongest means of largest area. Widths aren't calculated, and a narrow line may stand taller.", "Only a few kinds of bond are examined in naming a mode's motion, so it may also stretch others.", "Stability away from Γ wasn't calculated.", "The remaining notes are on the crystal's structure and ground state.", "The gap of an oxide of Zn, Cd, In or tetravalent Sn in r²SCAN is often half the real one."], "caution": "Some of these results are doubtful; see the notes after them.", "values": {"lines_allowed_by_symmetry": 14, "strongest_line_cm-1": 217, "strongest_line_percent_of_area": 86, "strongest_line_efficiency_1e-9_per_cm_per_sr": 310, "total_efficiency_1e-9_per_cm_per_sr": 360, "lines": [{"frequency_cm-1": 113, "symmetry": "E", "area_percent_of_strongest": "<1", "kinetic_energy_and_motion": "Zn 88%"}, {"frequency_cm-1": 141, "symmetry": "E", "area_percent_of_strongest": "<1", "kinetic_energy_and_motion": "Zn 93%"}, {"frequency_cm-1": 150, "symmetry": "B1", "area_percent_of_strongest": "<1", "kinetic_energy_and_motion": "Zn 94%"}, {"frequency_cm-1": 150, "symmetry": "B2", "area_percent_of_strongest": "<1", "kinetic_energy_and_motion": "Zn 84%"}, {"frequency_cm-1": 217, "symmetry": "A1", "area_percent_of_strongest": 100, "kinetic_energy_and_motion": "Zn 100%"}, {"frequency_cm-1": 255, "symmetry": "A1", "area_percent_of_strongest": 7, "kinetic_energy_and_motion": "Zn 100%"}, {"frequency_cm-1": 315, "symmetry": "B2", "area_percent_of_strongest": 1, "kinetic_energy_and_motion": "S 57%, Zn 27%, O 16%"}, {"frequency_cm-1": 327, "symmetry": "E", "area_percent_of_strongest": 2, "kinetic_energy_and_motion": "S 59%, Zn 25%, O 16%"}, {"frequency_cm-1": 409, "symmetry": "E", "area_percent_of_strongest": "<1", "kinetic_energy_and_motion": "O 71%, S 20%; stretches Zn–O"}, {"frequency_cm-1": 419, "symmetry": "B2", "area_percent_of_strongest": "<1", "kinetic_energy_and_motion": "O 69%, S 20%; stretches Zn–O"}, {"frequency_cm-1": 437, "symmetry": "B1", "area_percent_of_strongest": 2, "kinetic_energy_and_motion": "O 94%; stretches Zn–O"}, {"frequency_cm-1": 463, "symmetry": "E", "area_percent_of_strongest": "<1", "kinetic_energy_and_motion": "O 91%; stretches Zn–O"}, {"frequency_cm-1": 475, "symmetry": "E", "area_percent_of_strongest": "<1", "kinetic_energy_and_motion": "O 99%; stretches Zn–O"}, {"frequency_cm-1": 500, "symmetry": "B2", "area_percent_of_strongest": "<1", "kinetic_energy_and_motion": "O 97%; stretches Zn–O"}], "optical_modes_by_where_symmetry_allows_them": {"Raman": "2A1 + 2B1", "Raman and infrared": "4B2 + 6E", "neither Raman nor infrared": "A2"}, "mean_electronic_permittivity": 4.9}, "structure": {"cell": {"a": 4.782, "c": 9.38}, "sites": [["Zn", "8i", 0.2231, 0.2231, 0.1367], ["O", "2a", 0, 0, 0], ["O", "4d", 0, 0.5, 0.25], ["S", "2b", 0, 0, 0.5]], "relaxed_in": "r²SCAN", "starting_structure": "a calculated one from the Open Quantum Materials Database"}, "ground_state": {"method": "r²SCAN", "program": "dft", "energy_above_hull_meV_per_atom": 68, "magnetic_order": "none"}, "notes_on_the_results": {"notes": ["In the vibration at 217 cm⁻¹, with the largest move of an atom taken as 0.1 Å, the first-order changes of length include +0.02 to +0.03 Å for Zn–O (1.98 to 2.01 Å long, and changing most at 1.98) and −0.10 Å for Zn–S (2.27 Å long).", "With a least direct gap of only 1.33 eV in r²SCAN, the Raman strengths are rough, and in our test a gap of 1.2 eV gave ZnO the wrong strongest line. They grow fast as a gap narrows, so any error in the gap shows in them, and a laser of 2.33 eV that is near the real gap, or above it, gives other strengths, by resonance.", "Polar modes are given at their transverse frequencies, with only the Raman area that is scattered within about 15 cm⁻¹ of those. Their longitudinal and oblique waves scatter at other frequencies, up to 526 cm⁻¹, and are left out of the lines, the total and the shares."]}, "run_times": {"this_property": ["r²SCAN DFPT Γ-point phonons, permittivity and Born charges with their ground state (8 atoms, 200 k-points, further k-points of its own for the field's response): 33 s on 16 vCPUs (AMD EPYC).", "r²SCAN DFPT Raman tensors and χ⁽²⁾ with their ground state (8 atoms, 5×5×5 k-mesh, 9×9×9 k-mesh for the density and further k-points of its own for the field's response): 2.1 min on 16 vCPUs (AMD EPYC).", "Together these used 42 vCPU-minutes."]}}